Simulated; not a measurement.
{"formula": "Ca2IrZn", "space_group": "Amm2", "property": "plasma frequency and Fermi velocity", "method": {"name": "r²SCAN", "program": "The DFT code and BoltzTraP2 26.3.1", "known_error": "In our tests on 28 metals, its plasma frequencies missed the measured ones by 13% in the median and were mostly too high, most of all in the magnets Fe and FeSn, at 1.7 and 2.6 times the measured."}, "notes": ["BoltzTraP2 interpolated the bands from 375 irreducible k-points. The sums over the Fermi surface are at 300 K, without spin–orbit coupling. The plasma frequency is Drude's, unscreened. All electrons are taken to have one mean free path λ, which isn't calculated. Correlations that make electrons heavier are left out."], "structure": {"cell": {"a": 4.255, "b": 4.244, "c": 10.541}, "sites": [["Ca", "2a", 0, 0, 0], ["Ca", "2b", 0.5, 0, 0.2834], ["Ir", "2a", 0, 0, 0.7011], ["Zn", "2b", 0.5, 0, 0.5833]], "relaxed_in": "r²SCAN", "starting_structure": "a calculated one from the Alexandria database"}, "values": {"plasma_frequency_eV": 3.72, "rms_fermi_velocity_1e5_m_per_s": 5.71, "resistivity_times_mean_free_path_1e-16_ohm_m2": 20.9, "lowest_plasma_frequency_eV": 2.86, "highest_plasma_frequency_eV": 4.71, "resistivity_times_mean_free_path_along_best_axis_1e-16_ohm_m2": 13.9, "resistivity_times_mean_free_path_along_worst_axis_1e-16_ohm_m2": 34.7}, "ground_state": {"method": "r²SCAN", "program": "dft", "energy_above_hull_meV_per_atom": 46, "magnetic_order": "none"}, "notes_on_the_results": {"notes": ["The plasma frequency is 4.71 eV along a, 3.35 along b and 2.86 along c, with a root mean square of 3.72. On their own k-mesh, these sums have 0.39 states per eV and atom at the Fermi level.", "The resistivity times λ is 13.9 × 10⁻¹⁶ Ω m² along a, 23.6 along b and 34.7 along c, with a harmonic mean of 20.9."]}, "run_times": {"this_property": ["r²SCAN single point with band energies, 3 runs (4 atoms, 480 k-points): from 15 s (bands at 150 k-points) to 22 s (bands at 320 k-points) on 4 vCPUs (AMD EPYC), summing to 56 s.", "BoltzTraP2, band interpolation and Boltzmann transport, 2 runs (4 atoms, 2 bands): 4 s (150 irreducible k-points) and 5 s (375 irreducible k-points) on 4 vCPUs (AMD EPYC).", "Together these used 4.3 vCPU-minutes."]}}